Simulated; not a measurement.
{"formula": "Ti2O3F", "space_group": "Pmn2_1", "property": "electric field gradients and quadrupole couplings", "method": {"name": "r²SCAN+U (U = 1.4 eV on Ti)", "program": "dft", "known_error": "In our tests on 74 crystals, none a known magnet or with a U, 83 quadrupole couplings lay typically 10% from the measured ones, but small ones can be far off, and in four salts with nearly degenerate d orbitals Fe's Mössbauer splittings were mostly 1.6 to 3 times too large."}, "notes": ["The gradients are for atoms at rest. Vzz is the tensor's principal value of largest size. A coupling is the size of eQVzz/h, for the isotope's tabulated quadrupole moment Q (Stone, IAEA, INDC(NDS)-0833, 2021). A site's number counts its element's sites in the structure's order.", "The gradients are those of the magnetic state, whose order, uneven filling of the orbitals or slight distortion can give a site a gradient or an asymmetry that the structure's symmetry forbids. Where it makes a site's atoms differ, the largest is given. An NQR line leaves out the hyperfine field of that order, which would split it.", "The remaining notes are on the crystal's structure and ground state.", "r²SCAN+U can choose the wrong magnetic order, or give one to a crystal that really has none.", "A U can give moments to a compound with one d electron that really has none, as it does the metal SrVO₃, and VO₂, whose ions really pair."], "caution": "Some of these results are doubtful; see the notes after them.", "structure": {"cell": {"a": 2.98, "b": 9.37, "c": 4.715}, "sites": [["Ti", "2a", 0, 0.1152, 0], ["Ti", "2a", 0, 0.6148, 0.0655], ["O", "2a", 0, 0.482, 0.7513], ["O", "2a", 0, 0.7767, 0.3349], ["O", "2a", 0, 0.9709, 0.7276], ["F", "2a", 0, 0.2726, 0.3399]], "relaxed_in": "r²SCAN+U (U = 1.4 eV on Ti)", "starting_structure": "a calculated one, made by putting other elements into a structure from the Materials Project or the Crystallography Open Database and relaxing it with the learned potential PET-OMat"}, "values": {"sites": {"Ti1": {"Vzz_1e21_V_per_m2": 5.05, "asymmetry": 0.17, "Vzz_axis": "towards a neighbouring O", "isotope": "49Ti", "quadrupole_coupling_size_MHz": 30.2, "highest_NQR_line_MHz": 6.45}, "Ti2": {"Vzz_1e21_V_per_m2": -0.65, "asymmetry": 0.06, "Vzz_axis": "towards a neighbouring O", "isotope": "49Ti", "quadrupole_coupling_size_MHz": 3.9, "highest_NQR_line_MHz": 0.836}, "O1": {"Vzz_1e21_V_per_m2": -2.55, "asymmetry": 0.24, "isotope": "17O", "quadrupole_coupling_size_MHz": 1.58, "highest_NQR_line_MHz": 0.468}, "O2": {"Vzz_1e21_V_per_m2": -2.39, "asymmetry": 0.15, "isotope": "17O", "quadrupole_coupling_size_MHz": 1.48, "highest_NQR_line_MHz": 0.442}, "O3": {"Vzz_1e21_V_per_m2": -2.83, "asymmetry": 0.53, "isotope": "17O", "quadrupole_coupling_size_MHz": 1.75, "highest_NQR_line_MHz": 0.5}, "F": {"Vzz_1e21_V_per_m2": -6.65, "asymmetry": 0.88}}}, "ground_state": {"method": "r²SCAN+U", "program": "dft", "energy_above_hull_meV_per_atom": 25, "magnetic_order": "ferromagnetic"}, "notes_on_the_results": {"notes": ["At O1, O2, O3 and F, a coarser mesh of k-points may change the gradient by up to a quarter, or by 0.04 × 10²¹ V/m² where it is small.", "Where the asymmetry is near 1, Vzz's sign and axis say little.", "The remaining notes are on the crystal's structure and ground state.", "The electrons with a U may settle in several states, and this is the lowest that a search found in this cell.", "The crystal comes out as a metal with its U, which suits insulators: a U favours moments, and an order of charges or orbitals that would open a gap can be missed."]}, "run_times": {"this_property": ["r²SCAN+U single point with electric field gradients, 2 runs (12 atoms, spin-polarised): 59 s (672 k-points) and 65 s (1,400 k-points) on 16 vCPUs."]}}